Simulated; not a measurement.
{"formula": "C16H14CuN8", "space_group": "P2_1/c", "property": "band gap", "method": {"name": "HSE06, without phonons or spin–orbit coupling", "program": "dft", "known_error": "In our tests on 44 magnetic insulators of 3d metals, HSE06 missed the measured gap, mostly an edge of absorption, by 0.7 eV on average, and was usually too wide."}, "notes": ["Excitations within a partly filled d shell can absorb light far below this gap.", "Coordinates of k are in the reciprocal axes of the conventional cell.", "The remaining notes are on the crystal's structure and ground state.", "r²SCAN+rVV10 can choose the wrong magnetic order, or give one to a crystal that really has none."], "caution": "The crystal's structure or ground state is in some doubt; see the notes after the results.", "structure": {"cell": {"a": 5.28, "b": 8.439, "c": 15.805, "beta": 94.48}, "sites": [["Cu", "2a", 0, 0, 0], ["C", "4e", 0.0097, 0.1063, 0.1838], ["C", "4e", 0.0855, 0.6138, 0.2369], ["C", "4e", 0.208, 0.5903, 0.9277], ["C", "4e", 0.2968, 0.5235, 0.2212], ["C", "4e", 0.3084, 0.0692, 0.8641], ["C", "4e", 0.4098, 0.0701, 0.7856], ["C", "4e", 0.4084, 0.1584, 0.9373], ["C", "4e", 0.3943, 0.7001, 0.9713], ["N", "4e", 0.0998, 0.5168, 0.3786], ["N", "4e", 0.2805, 0.1512, 0.0071], ["N", "4e", 0.4072, 0.2425, 0.0667], ["N", "4e", 0.3837, 0.7493, 0.5524], ["H", "4e", -0.0052, 0.6884, 0.1877], ["H", "4e", 0.0137, 0.6309, 0.9328], ["H", "4e", 0.1755, 0.1731, 0.1682], ["H", "4e", 0.2415, 0.5821, 0.8607], ["H", "4e", 0.2233, 0.4717, 0.9554], ["H", "4e", 0.3698, 0.5277, 0.1591], ["H", "4e", 0.4259, 0.6433, 0.7233]], "relaxed_in": "r²SCAN+rVV10", "starting_structure": "a measured one from the Crystallography Open Database"}, "values": {"band_gap_eV": 3.36, "gap_type": "direct", "valence_top_at": "zone-boundary point k = (0.5, 0, 0)", "conduction_bottom_at": "zone-boundary point k = (0.5, 0, 0)", "least_direct_gap_eV": 3.36, "sizes_of_the_largest_moments_within_atomic_spheres_μB": {"Cu": 0.7}}, "ground_state": {"method": "r²SCAN+rVV10", "program": "dft", "energy_above_hull_meV_per_atom": 197, "band_gap_eV": 1.73, "magnetic_order": "ferromagnetic", "kind_of_order_is_decided_in_this_method": false}, "notes_on_the_results": {"notes": ["Both edges belong to the minority spin.", "The conduction bands are as low at the zone-boundary point k = (0.5, 0.5, 0), to within 0.01 eV.", "The remaining notes are on the crystal's structure and ground state.", "Its volume ends 7% smaller and its cell's b ends 7% shorter than in the measured structure from which it began. The calculation leaves out thermal and zero-point expansion.", "The magnetic order is undecided, since the lowest states are too close to rank with confidence."]}, "run_times": {"this_property": ["HSE06 single point with band energies (78 atoms, 18 k-points, bands at 7 k-points, spin-polarised): 51 s on 32 vCPUs (AMD EPYC)."]}}